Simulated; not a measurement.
{"material": "AlN with In on 33.3% of the cation sites, as a (0001) film at -1% biaxial strain", "series": ["AlN with 16 X on cation sites, in a cell of 48 formula units, as a film at -1% strain: the element X changes", "AlN with n In on cation sites, in a cell of 48 formula units, as a film at -1% strain: the number n changes", "AlN with 16 In on cation sites, in a cell of 48 formula units, as a film: the strain changes"], "method": "Plane-wave PAW DFT in our DFT code, with static nuclei, in a neutral periodic cell of 48 formula units, Al32In16N48. Structures were searched with the learned potential PET-MAD, which also proposed the steps, and relaxed on r²SCAN+rVV10's forces at the k-point (¼, ¼, ¼). Values in r²SCAN, PBEsol and LDA are each relaxed again in that functional, on its own lattice, and HSE06's are single points on the r²SCAN+rVV10 structures. Energies, gaps and charges are taken on four k-points that include Γ, after a search for lower electronic states, which also tries spin in the main method, and in the others if the gap is narrow. A gap is between the last filled and the first empty level there, a defect's included. The smooth cutoff is centred at 570 eV, or 510 eV in HSE06. The film is a bulk cell with no surfaces, whose plane is held at this strain from the same composition's stress-free wurtzite phase (positive is tensile). Its height is free. The cations are in one fixed quasi-random arrangement. Coordinations are Hoppe's effective ones, with their weighted bond lengths. The dopants' and vacancies' sites aren't searched again in the reversed state, so it can differ in energy. Uniform reversal is a climbing elastic band on which the columns of atoms along c are held in step. The atoms are otherwise free. A barrier is its top over the starting state. That top wasn't tested for a second unstable direction, so a lower way may lie beside it. The polarisation is half the charge that a reversal moves along c, by Berry phases. Those phases, and the images' and the reversed state's energies, are at (¼, ¼, ¼). The steepest slope is the field along c at which the band's own path would run downhill throughout. Nothing is relaxed in a field, so it only estimates the intrinsic coercive field. Real films switch by nuclei and moving walls, at lower fields. The free path holds no atoms, and its barrier depends on the cell's size. It was searched with PET-MAD, on which its way between the saddles rests. The other methods have only the saddle that is highest in the main one.", "known_errors": ["The checks against measurements give mean differences, for r²SCAN+rVV10 unless another method is named. Our marks were set beforehand. A value's is in brackets, and changes between compositions or stresses have to be within 50% of their size, with 80% going the right way.", "The polarisation, against the remanent one of AlScN, AlBN, AlYN, AlGdN, GaScN and ZnMgO films: 7% off on 15 values (mark 10%); the changes are 37% off; 6 of 6 go the right way. This met our marks.", "The steepest slope of a uniform reversal's energy against its polarisation, in stress-free cells, against alloy films' coercive fields: 4.0 times as large on 9 values (mark 50%). This missed our marks. In clamped AlScN it's 6 times. Films switch by nuclei and moving walls.", "That slope's relative changes, against those of coercive fields: the changes are 39% off; 12 of 14 go the right way. This met our marks.", "Barriers have no measured values. Other dopants weren't checked, nor the effects of vacancies.", "VASP's r²SCAN+rVV10 differs by 1% on 6 barriers (of 228 meV per formula unit on average).", "In undoped crystals, on 24 barriers (of 409 meV per formula unit on average), the differences from the RPA are 3% for r²SCAN+rVV10, 4% for r²SCAN, 8% for PBEsol, 4% for LDA and 2% for HSE06.", "The free path is searched twice, the second time harder, and the lower sound one is kept. ", "Our DFT code warns that the Berry phases' mesh is coarse, but 2×2×4 k-points changed 7 polarisations by 0.2% at most.", "Another quasi-random arrangement of the dopants changed 12 uniform barriers by 4% on average, and 19 meV per formula unit at most."], "starting_state": {"r²SCAN+rVV10": {"a_A": 3.209, "c_A": 5.258, "c_over_a": 1.638, "mean_u": 0.3767, "least_and_most_buckling_of_a_column_A": [0.47, 0.77], "volume_per_cation_site_A3": 23.45, "by_element": {"Al": {"coordination": 4.0, "bond_A": 1.899, "bader_charge_e": 2.5}, "In": {"coordination": 4.0, "bond_A": 2.119, "bader_charge_e": 1.55}, "N": {"coordination": 3.7, "bond_A": 1.942, "bader_charge_e": -2.18}}, "mean_stress_in_the_plane_GPa": -4.1}, "gap_eV": {"r²SCAN+rVV10": 2.46, "HSE06": 3.25}}, "uniform_reversal": {"by the layered hexagonal structure": {"motion": "Each buckled layer flattens, and buckles the other way.", "barrier_meV_per_formula_unit": {"r²SCAN+rVV10": 590.6, "r²SCAN": 583.1, "PBEsol": 561.0, "LDA": 584.1, "HSE06": 582.6}, "polarisation_uC_per_cm2": {"r²SCAN+rVV10": 130.3, "r²SCAN": 129.8, "PBEsol": 130.1, "LDA": 132.5}, "steepest_slope_as_a_field_there_and_back_MV_per_cm": {"r²SCAN+rVV10": [47.5, 47.8], "r²SCAN": [47.6, 48.0], "PBEsol": [44.8, 45.0], "LDA": [46.9, 47.1]}, "reversed_state's_energy_meV_per_formula_unit": {"r²SCAN+rVV10": -0.2, "r²SCAN": -0.2, "PBEsol": -0.2, "LDA": -0.2}, "r²SCAN+rVV10": {"anions'_mean_travel_against_the_cations_A": 1.297, "effective_charge_of_an_anion_over_that_travel_e": -2.94, "images": {"charge_switched_uC_per_cm2": [0.0, 3.6, 13.6, 32.0, 59.1, 94.5, 130.6, 166.3, 200.6, 227.6, 246.1, 256.5, 260.6], "energy_meV_per_formula_unit": [0.0, 12.8, 65.2, 183.0, 364.5, 533.3, 591.2, 534.2, 372.6, 191.1, 70.6, 14.2, -0.2], "largest_force_left_eV_per_A": 0.05}}, "top": {"r²SCAN+rVV10": {"a_A": 3.209, "c_A": 5.062, "c_over_a": 1.577, "mean_u": 0.5004, "least_and_most_buckling_of_a_column_A": [-0.01, 0.01], "volume_per_cation_site_A3": 22.57, "by_element": {"Al": {"coordination": 3.3, "bond_A": 1.809, "bader_charge_e": 2.5}, "In": {"coordination": 3.3, "bond_A": 2.031, "bader_charge_e": 1.61}, "N": {"coordination": 3.0, "bond_A": 1.848, "bader_charge_e": -2.2}}, "mean_stress_in_the_plane_GPa": -28.2}, "gap_eV": {"r²SCAN+rVV10": 2.37, "HSE06": 3.11}}}}, "lowest_free_path_found": {"search": "PET-MAD relaxed 10 paths, towards 1 reversed state. The one that was kept, by its r²SCAN+rVV10 top, began as the route by the layered hexagonal structure, taken by single columns. It has 21 high summits in PET-MAD, of which r²SCAN+rVV10 refined 1.", "barrier_meV_per_formula_unit": {"r²SCAN+rVV10": 97.5, "r²SCAN": 90.8, "PBEsol": 96.1, "LDA": 101.9, "HSE06": 89.8}, "r²SCAN+rVV10": {"barrier_eV_per_cell": 4.68, "barrier_over_the_lowest_uniform_one": 0.17, "columns_at_the_top": {"under a fifth of the way": 10, "on their way": 1, "over four fifths of the way": 13}}, "top": {"r²SCAN+rVV10": {"a_A": 3.209, "c_A": 5.388, "c_over_a": 1.679, "mean_u": 0.5132, "least_and_most_buckling_of_a_column_A": [-0.82, 0.8], "volume_per_cation_site_A3": 24.03, "by_element": {"Al": {"coordination": 3.9, "bond_A": 1.886, "bader_charge_e": 2.5}, "In": {"coordination": 3.9, "bond_A": 2.12, "bader_charge_e": 1.56}, "N": {"coordination": 3.6, "bond_A": 1.93, "bader_charge_e": -2.19}}, "mean_stress_in_the_plane_GPa": -4.9}, "gap_eV": {"r²SCAN+rVV10": 2.12, "HSE06": 2.9}}}, "changes": {"from": "AlN with In on 33.3% of the cation sites, as a (0001) film at 0% biaxial strain", "the barrier to uniform reversal by the layered hexagonal structure, in meV per formula unit": {"r²SCAN+rVV10": 67.7, "r²SCAN": 63.4, "PBEsol": 66.9, "LDA": 70.9, "HSE06": 65.1, "methods_agree_on_the_sign": "yes"}, "the barrier on the lowest free path found, in meV per formula unit": {"r²SCAN+rVV10": 1.7, "r²SCAN": 1.6, "PBEsol": 2.4, "LDA": 2.7, "HSE06": 2.1, "methods_agree_on_the_sign": "too close to tell"}, "the polarisation that reverses by the layered hexagonal structure, in μC/cm²": {"r²SCAN+rVV10": 4.6, "r²SCAN": 4.5, "PBEsol": 4.6, "LDA": 4.7, "methods_agree_on_the_sign": "yes"}}, "r²SCAN+rVV10_structure_at_the_top_by_the_layered_hexagonal_structure": {"cell_A": [[9.628, 0.0, 0.0], [0.0, 11.117, 0.0], [0.0, 0.0, 10.124]], "fractional_positions": {"Al": "0.9982 0.0208 0.0215; 0.1600 0.2479 0.9675; 0.9976 0.1680 0.2631; 0.9928 0.9997 0.4326; 0.1628 0.2482 0.4718; 0.9923 0.1608 0.6790; 0.1547 0.4105 0.7048; 0.9974 0.6767 0.2114; 0.1653 0.9262 0.2254; 0.9923 0.4990 0.4805; 0.9885 0.6667 0.7096; 0.1553 0.9228 0.7190; 0.3363 0.1677 0.2292; 0.5027 0.4063 0.2262; 0.5064 0.2470 0.4832; 0.3337 0.4991 0.9649; 0.5030 0.7372 0.9199; 0.5026 0.9303 0.2211; 0.5103 0.7497 0.5028; 0.5098 0.9139 0.7119; 0.8388 0.2484 0.9705; 0.6633 0.1633 0.2560; 0.6747 0.9954 0.4803; 0.8291 0.2481 0.4707; 0.6788 0.1599 0.7006; 0.8381 0.4103 0.6951; 0.6673 0.4995 0.9618; 0.8292 0.9227 0.2320; 0.6744 0.5016 0.4782; 0.8313 0.7541 0.4756; 0.6798 0.6679 0.7019; 0.8434 0.9216 0.7202", "In": "0.1618 0.4099 0.2219; 0.9985 0.4885 0.9465; 0.1632 0.7594 0.9676; 0.1547 0.7503 0.4614; 0.3380 0.9936 0.9706; 0.5051 0.2550 0.9678; 0.3415 0.9994 0.4704; 0.3256 0.1640 0.7204; 0.5103 0.4187 0.7174; 0.3381 0.6715 0.2127; 0.3371 0.4920 0.4642; 0.3189 0.6674 0.7118; 0.6674 0.0000 0.9672; 0.8317 0.4128 0.2301; 0.8272 0.7552 0.9668; 0.6643 0.6732 0.2309", "N": "0.9926 0.0091 0.2313; 0.1664 0.2295 0.2480; 0.9963 0.1613 0.4687; 0.1462 0.4112 0.4597; 0.9999 0.0059 0.7231; 0.1438 0.2521 0.6922; 0.9992 0.1755 0.9737; 0.1833 0.4051 0.9684; 0.9972 0.5210 0.2169; 0.1524 0.7590 0.2202; 0.9787 0.6573 0.5052; 0.1558 0.9287 0.4246; 0.9977 0.4959 0.7114; 0.1422 0.7654 0.7088; 0.9969 0.6640 0.9171; 0.1509 0.9328 0.0202; 0.3402 0.0053 0.2249; 0.5011 0.2457 0.2292; 0.3360 0.1842 0.4772; 0.5223 0.4063 0.4827; 0.3289 0.9781 0.7165; 0.5195 0.2349 0.7209; 0.3196 0.1733 0.9725; 0.5015 0.4351 0.9597; 0.3487 0.4904 0.2143; 0.5012 0.7778 0.2067; 0.3493 0.6761 0.4691; 0.5204 0.9101 0.5127; 0.3148 0.4855 0.7153; 0.5151 0.7444 0.7161; 0.3415 0.6606 0.9556; 0.5053 0.8973 0.9206; 0.6640 0.0021 0.2380; 0.8310 0.2345 0.2566; 0.6647 0.1594 0.4651; 0.8348 0.4132 0.4724; 0.6797 0.9993 0.7099; 0.8333 0.2474 0.6848; 0.6845 0.1737 0.9915; 0.8133 0.4043 0.9532; 0.6500 0.4954 0.2461; 0.8474 0.7614 0.2360; 0.6695 0.6679 0.4766; 0.8352 0.9163 0.4508; 0.6921 0.5089 0.6940; 0.8302 0.7621 0.7071; 0.6564 0.6559 0.9564; 0.8521 0.9282 0.0022"}}, "run_times": ["one route's r²SCAN+rVV10 relaxations and elastic bands in our DFT code, with starts and steps from PET-MAD (96 atoms): 1,110 s on 8 vCPUs (Intel Xeon).", "a search for paths with PET-MAD, and its r²SCAN+rVV10 saddles in our DFT code, 2 runs (96 atoms): 2,577 to 5,981 s each on 16 vCPUs (Intel Xeon).", "r²SCAN+rVV10 single points in our DFT code, with a search for lower electronic states and Bader charges (96 atoms): 466 s on 8 vCPUs (AMD EPYC 9755).", "the phases, bands and saddle relaxed again in r²SCAN, in our DFT code, with steps from PET-MAD (96 atoms): 1,235 s on 8 vCPUs (Intel Xeon).", "r²SCAN single points in our DFT code, with a search for lower electronic states (96 atoms): 151 s on 8 vCPUs (Intel Xeon).", "the phases, bands and saddle relaxed again in PBEsol, in our DFT code, with steps from PET-MAD (96 atoms): 449 s on 8 vCPUs (AMD EPYC).", "PBEsol single points in our DFT code, with a search for lower electronic states (96 atoms): 80 s on 8 vCPUs (Intel Xeon).", "the phases, bands and saddle relaxed again in LDA, in our DFT code, with steps from PET-MAD (96 atoms): 438 s on 8 vCPUs (Intel Xeon).", "LDA single points in our DFT code, with a search for lower electronic states (96 atoms): 57 s on 8 vCPUs (Intel Xeon).", "HSE06 single points in our DFT code, with a search for lower electronic states (96 atoms): 598 s on 16 vCPUs (Intel Xeon).", "r²SCAN+rVV10 single points in our DFT code, with a search for lower electronic states and Berry phases (96 atoms): 203 s on 8 vCPUs (Intel Xeon).", "r²SCAN single points in our DFT code, with a search for lower electronic states and Berry phases (96 atoms): 386 s on 8 vCPUs (Intel Xeon).", "PBEsol single points in our DFT code, with a search for lower electronic states and Berry phases (96 atoms): 238 s on 8 vCPUs (Intel Xeon).", "LDA single points in our DFT code, with a search for lower electronic states and Berry phases (96 atoms): 147 s on 8 vCPUs (Intel Xeon)."]}